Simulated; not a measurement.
{"formula": "NiCuZn2", "space_group": "P4/mmm", "property": "optical response and colour of a metal", "method": {"name": "r²SCAN", "program": "dft", "known_error": "In our tests on 21 metals, its reflectance near 633 nm missed the measured one by 4 percentage points in the median, but by 19 to 28 in copper, TiN and AuAl₂, and in an earlier test by 38 in VN."}, "notes": ["The spectrum is that of independent particles, without local fields or spin–orbit coupling. The free electrons' damping isn't calculated, but taken as 0.1 eV. The transitions between bands are smeared by 0.1 eV, and their lifetimes, which would smooth peaks and dips, are left out.", "A reflectance is a flat surface's at normal incidence, and the colour is that of its mirror reflection in daylight. They and ε are means over polarisations. The film is free-standing and has that mean ε, and the sunlight is AM1.5G. The sphere is far smaller than the wavelength, and a value for a range is a mean over photon energy. The dip is the lowest clear local minimum from 390 to 750 nm, and its place is only rough.", "r²SCAN puts the filled d bands of Cu too high, so any transitions from them begin too low, in a true metal by some tenths of an eV.", "The lowest plasmon is taken as the first energy at which ε₁ rises through zero with an ε₂ under 2, or under 5 if that zero is sharp. The strongest peak of energy loss can lie far higher. Over 8 eV ε₁ often grazes zero, so the plasmon can be many eV wide, and another zero could have counted. Its energy hasn't been tested against measurement."], "structure": {"cell": {"a": 2.671, "c": 6.743}, "sites": [["Ni", "1a", 0, 0, 0], ["Cu", "1b", 0, 0, 0.5], ["Zn", "2h", 0.5, 0.5, 0.2404]], "relaxed_in": "r²SCAN", "starting_structure": "a calculated one from the Materials Project"}, "values": {"unscreened_plasma_energy_of_free_electrons_eV": 7.4, "least_unscreened_plasma_energy_over_polarisations_eV": 6.65, "polarisation_of_plasmon_and_onset": "along c", "lowest_plasmon_eV": 12.51, "interband_onset_eV": null, "reflectance_percent": {"450 nm": 42, "550 nm": 57, "633 nm": 70, "650 nm": 71}, "permittivity_at_633_nm": {"ε1": -11, "ε2": 10}, "dip_in_reflectance": {"wavelength_nm": 460, "reflectance_percent": 41}, "interband_ε2": {"0.5 eV": 45, "0.75 eV": 27, "1 eV": 19, "1.25 eV": 14, "1.5 eV": 13, "2 eV": 9.2, "3 eV": 14, "5 eV": 8.0}, "plasmonic_quality_−ε1/ε2_at_633_nm": 1.1, "colour_CIELAB": {"L*": 80, "a*": 6, "b*": 16, "C*": 17}, "sunlight_absorbed_by_an_opaque_piece_percent": 29, "daylight_through_a_10_nm_film_percent": 41, "width_of_hyperbolic_range_eV": 0.0, "absorption_of_a_small_sphere_in_water_um2_per_um3": {"400 to 700 nm": 22, "700 to 1350 nm": 3.7}, "mean_interband_ε2_from_800_to_2500_nm": 22}, "ground_state": {"method": "r²SCAN", "program": "dft", "energy_above_hull_meV_per_atom": 9, "magnetic_order": "none"}, "notes_on_the_results": {"notes": ["The free electrons' plasma energy is 7.40 eV (6.7 across c and 8.7 along c). The plasmon is given for light polarised along c, where the crystal conducts best. With the transitions between bands, the lowest plasmon lies at 12.51 eV, where that polarisation's ε₁ rises through zero and ε₂, with the free electrons' part, is 1.5.", "Up to 8 eV, the mean ε₂ of the transitions between bands has a local peak of 14 at 3.1 eV. For light polarised along c, the ε₂ of the transitions between bands is already over 1 at 0.3 eV, the lowest energy that is looked at, so no onset is given. A clear window, in which it stays under 1 just above the plasmon, is looked for only where the plasmon lies under 5 eV.", "At 633 nm, depending on the polarisation, it reflects 69% across c and 74% along c, a contrast of 5 points.", "Between 0.5 and 5 eV, a small sphere of it in water absorbs with its most prominent peak at 2.40 eV, where its cross-section for each volume is 31 μm² per μm³ and ε is −2.6 + 7.3i for the polarisation that absorbs most. By 5 eV that cross-section has risen further, to 64. The sphere's plasmon needs ε₁ near −3.5 and a small ε₂.", "From 2.55 eV to 3.09 eV, ε₁ is negative for one polarisation and positive for another. But to count as hyperbolic it has to be larger in size than ε₂ in both, and no such range is 0.05 eV wide. Within that stretch it comes nearest at 2.92 eV, where ε is 3.5 + 13i across c and −3.7 + 14i along c."]}, "run_times": {"this_property": ["r²SCAN single point with independent-particle optics (4 atoms, 1,280 k-points, 320-point k-mesh for the optics, 54 bands, k·p interpolation between the k-points): 34 s on 4 vCPUs (AMD EPYC)."]}}